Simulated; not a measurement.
{"material": "an amorphous solid of 47.7% Li₂O, 52.3% B₂O₃ by moles", "nominal_atomic_percent": {"B": 25.85, "Li": 23.58, "O": 50.57}, "how_its_cells_were_made": "The learned potential PET-MAD-S 1.6 cooled 6 melts of about 101 atoms (starting temperature 1800 to 2400 K) at 49 to 65 K/ps, with its pressure corrected to DFT's, to 45% of their starting temperature, and then to 300 K in a few ps. VASP, in r²SCAN+rVV10 without spin, then relaxed each glass's atoms and volume at 0 K. Springs kept the hot anions from pairing. So fast a quench leaves more disorder than a real glass has, and the composition may really crystallise or unmix.", "cell": "Number 6 of 6. One cell's values scatter about the glass's.", "atoms_in_the_cell": {"B": 26, "Li": 24, "O": 51}, "structure": {"method": "A learned potential's quench, last relaxed in r²SCAN+rVV10 by our DFT code.", "cubic_cell_side_angstrom": 9.999, "positions_angstrom": {"B": [[9.48, 6.98, 3.86], [8.35, 8.02, 5.81], [8.33, 0.38, 2.0], [0.54, 6.31, 1.74], [4.29, 5.74, 5.59], [6.25, 4.95, 6.98], [5.67, 9.89, 8.35], [0.98, 2.18, 4.93], [6.82, 1.07, 4.08], [2.26, 5.14, 0.26], [2.7, 7.3, 6.63], [4.47, 5.06, 3.35], [8.05, 3.67, 7.87], [3.14, 2.89, 9.76], [8.7, 4.93, 2.86], [3.76, 3.43, 5.07], [0.35, 4.69, 8.41], [2.04, 1.79, 1.53], [2.21, 0.42, 3.58], [5.52, 6.76, 1.99], [0.39, 1.14, 7.16], [5.36, 0.81, 0.66], [4.94, 8.39, 0.14], [9.91, 8.62, 1.12], [2.97, 7.34, 9.06], [8.83, 9.4, 7.72]], "Li": [[9.49, 2.39, 2.93], [1.35, 4.63, 5.71], [7.46, 3.74, 4.91], [7.59, 1.29, 9.42], [5.65, 8.14, 6.75], [4.87, 5.34, 9.91], [2.64, 1.98, 7.21], [6.61, 6.54, 4.42], [0.51, 7.06, 7.15], [4.56, 9.16, 2.97], [4.55, 1.9, 3.0], [9.83, 3.63, 0.55], [6.91, 8.85, 3.7], [5.06, 1.02, 5.57], [2.19, 9.87, 9.58], [5.47, 2.79, 8.41], [7.58, 8.29, 0.01], [2.46, 7.3, 3.82], [7.35, 1.31, 6.68], [3.62, 4.71, 7.83], [1.52, 4.03, 2.53], [9.97, 0.84, 9.92], [7.08, 2.71, 1.83], [1.08, 8.93, 4.95]], "O": [[5.9, 7.54, 2.96], [4.27, 3.75, 3.76], [5.14, 5.38, 2.2], [1.8, 7.32, 5.66], [2.31, 7.76, 7.9], [3.61, 2.19, 5.46], [5.59, 0.95, 9.26], [5.13, 9.5, 1.08], [9.65, 5.08, 1.88], [8.48, 6.02, 3.75], [0.85, 9.51, 0.86], [1.09, 4.63, 9.56], [8.84, 8.13, 7.12], [2.69, 9.2, 3.78], [9.15, 3.96, 8.65], [9.35, 7.95, 4.82], [5.69, 8.6, 8.87], [2.75, 1.27, 2.62], [0.67, 5.26, 7.27], [1.13, 0.89, 4.38], [0.98, 3.34, 4.27], [1.87, 5.82, 1.48], [0.75, 2.19, 6.31], [1.14, 0.85, 8.21], [0.6, 6.95, 3.11], [8.38, 1.4, 1.13], [5.55, 4.83, 8.1], [8.03, 3.8, 3.04], [5.76, 0.11, 7.05], [5.67, 0.38, 3.88], [9.21, 0.44, 6.83], [7.07, 8.0, 5.5], [2.75, 1.68, 0.33], [6.93, 2.0, 5.03], [4.0, 6.83, 6.51], [3.09, 6.01, 9.32], [7.38, 2.54, 8.08], [8.45, 9.63, 8.95], [0.87, 2.42, 1.6], [5.73, 5.38, 5.74], [3.54, 2.95, 8.49], [3.5, 8.33, 9.82], [7.97, 0.63, 3.33], [8.64, 9.04, 1.71], [5.5, 1.88, 1.41], [5.45, 7.11, 0.65], [3.46, 4.54, 5.89], [4.05, 6.07, 4.18], [3.12, 4.0, 0.61], [9.94, 7.26, 0.83], [7.61, 4.57, 6.86]]}}, "density": {"method": "The volume that VASP's r²SCAN+rVV10 gave after the learned potential's quench.", "known_error": "It was 4% from the measured density (root mean square) in 45 oxide glasses and dense films.", "g_per_cm3": 2.1}, "thermal_conductivity": {"method": "Calculated by the harmonic theory of Allen and Feldman, in r²SCAN+rVV10 without spin, by our plane-wave PAW DFT code. That relaxed the cell's atoms again at its volume, to 0.003 eV/Å, and found its force constants by perturbation theory, at 500 eV and Γ. They were interpolated to 4×4×4 wavevectors, with the long-ranged forces of the Born charges. A mode's diffusivity sums its couplings to the others by the heat flux, and we gave that sum's delta function a Gaussian's standard deviation of 1.6 meV, which is four spacings of the lower half of the modes. The modes have Bose–Einstein statistics, and the structure is frozen at every temperature. Anharmonicity, the long free paths of sound waves, any electrons' heat and a film's interfaces are left out.", "known_error": "It usually reads low, and it failed its check on films. For about 55 bulk oxide glasses at room temperature, it gave a median 0.8 of the measured value, and 0.65 to 1.1 for eight in ten. About a quarter of those were measured as diffusivities, which we multiplied by our own heat capacities. For 19 oxide and nitride films the median was 0.8 too, but that range was 0.5 to 1.6, and it predicted the changes between one laboratory's films no better than assuming none. In–Zn and In–Ga–Zn oxides read 0.45 to 0.75, and no oxide of Hf or Zr could be checked. Other temperatures are nearly unchecked, and the cold values can be much lower still, as Si₃N₄'s was at 100 K.", "at_300_k_w_per_m_k": 0.873, "along_x_y_and_z_at_300_k_w_per_m_k": [0.758, 0.895, 0.967], "by_temperature_w_per_m_k": {"100 K": 0.429, "150 K": 0.593, "200 K": 0.713, "250 K": 0.804, "300 K": 0.873, "400 K": 0.972, "500 K": 1.04, "600 K": 1.08}}, "dielectric_response": {"method": "Perturbation theory in r²SCAN+rVV10 by our DFT code, on a shifted 2×2×2 mesh, with the ions' part from the harmonic modes at Γ. One soft mode can dominate that part in a cell.", "known_error": "These weren't themselves checked against measurements. In 356 oxide cells both constants were a median 2% above those of a method in VASP, whose static constant erred by about 25% against measured oxides. That one was 1.6 to 1.8 times too high for five of nine films with much La or Zr, and only 0.4 to 0.6 of the four highest measured constants, those of Nb₂O₅, SrTa₂O₆, LaLuO₃ and a bismuth borate.", "electronic_dielectric_constant": 2.4, "static_dielectric_constant": 6.27, "mean_born_charges_e": {"B": 2.11, "Li": 1.05, "O": -1.57}}, "run_times": ["r²SCAN+rVV10 relaxation, perturbation theory with a field and Allen–Feldman sums in our DFT code (101 atoms): 293 s on 16 vCPUs (AMD EPYC)."]}